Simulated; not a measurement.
{"formula": "RuSb2", "space_group": "Pnnm", "property": "pair of antisites", "of": {"defect": "Ru and Sb on each other's sites", "charge": 0}, "method": {"name": "r²SCAN supercell, relaxed in a fixed cell", "program": "dft", "known_error": "It wasn't checked against measurement; in our tests larger cells changed it by up to 0.52 eV, and may change it by more where the two atoms aren't neighbours or leave their sites."}, "notes": ["Two nearby atoms of unlike elements, from among Ru and Sb, were exchanged in a supercell of 72 atoms that repeats every 12.0 Å, and all atoms were relaxed in the fixed cell.", "This functional tends to spread electrons that may really be localised, with a distortion and a deep level, and no starting structure was made to localise a single one.", "Only the neutral defect was calculated, though in a crystal with a gap a charged one may cost less.", "The values leave out spin–orbit coupling."], "caution": "The crystal's structure or ground state is in some doubt; see the notes after the results.", "values": {"energy_to_exchange_two_nearby_atoms_eV": 5.2}, "structure": {"cell": {"a": 5.979, "b": 6.714, "c": 3.214}, "sites": [["Ru", "2a", 0, 0, 0], ["Sb", "4g", 0.1825, 0.3588, 0]], "relaxed_in": "r²SCAN", "starting_structure": "a measured one from the Crystallography Open Database"}, "ground_state": {"method": "r²SCAN", "program": "dft", "energy_above_hull_meV_per_atom": 0, "magnetic_order": "none"}, "notes_on_the_results": {"notes": ["The cheapest pair that stays exchanged is Ru–Sb (2.66 Å), whose exchange takes 5.20 eV.", "The mean distance to the atoms that were nearest to each site goes from 2.66 to 2.89 Å with Sb on Ru's site (5 Sb and 1 Ru, which end at 2.54 to 3.06 Å) and from 2.71 to 2.69 Å with Ru on Sb's site (2 Sb and 2 Ru, which end at 2.43 to 3.19 Å). Those atoms are each site's nearest before the swap, and needn't be so afterwards. The distances that shorten by 0.4 Å or more, to under 3.6 Å, are 1 Ru–Sb from 3.21 to 2.68 Å, 1 Ru–Sb from 3.21 to 2.79 Å and 1 Ru–Sb from 3.70 to 3.26 Å.", "The crystal's gap in r²SCAN is 0.15 eV, and the swap leaves 2.0 electrons in the conduction band or near it. Electrons or holes crowd the band of so small a cell, and an estimate of that, 0.38 eV, has been taken off the energy. Even so, the swap's energy can lie 0.5 eV from a lone one's.", "A learned potential (PET-OMat) finds that Ru–Sb (2.66 Å) goes back, so DFT started that pair from the undistorted crystal. Also relaxed: Ru–Sb (4.44 Å), 1.21 eV higher; Ru–Sb (4.49 Å), 1.42 eV higher; Ru–Sb (4.16 Å), 1.44 eV higher. Ru–Sb (2.64 Å) doesn't count, since on relaxing one of the two atoms goes back to its own site.", "The remaining notes are on the crystal's structure and ground state.", "In r²SCAN, a gap as narrow as this crystal's is often half the real one, or less."]}, "run_times": {"this_property": ["The learned potential PET-OMat, relaxations of a supercell with an antisite pair, 2 runs (72 atoms): 23 s (3 defect positions) and 34 s (2 defect positions) on 16 vCPUs.", "r²SCAN relaxation in a fixed cell, 9 runs (72 atoms, 8 k-points): from 46 s (6 steps) to 4.1 min (spin-polarised, 7 steps) on 16 vCPUs (AMD EPYC), summing to 17 min.", "r²SCAN single point, 12 runs (72 atoms): from 64 s (8 k-points, spin-polarised) to 4.3 min (32 k-points, spin-polarised) on 16 vCPUs, summing to 29 min.", "r²SCAN single point, 2 runs (6 atoms): 7 s (96 k-points) and 12 s (384 k-points) on 4 vCPUs (AMD EPYC).", "Together these used 12 vCPU-hours.", "Its runs, timed or not, include those on the perfect crystal."]}}